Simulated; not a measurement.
{"formula": "Sr3Cu2Sc2O5S2", "space_group": "I4/mmm", "property": "the gap in a hybrid made for molecules, with unscreened exchange at long range", "method": {"name": "a long-range corrected hybrid, starting from the crystal as relaxed in r²SCAN", "program": "dft", "settings": {"hybrid": "LC-wPBE"}, "run_in": "LC-ωPBE", "as_run": ["The DFT code calculated the crystal as relaxed in r²SCAN, with no atom moved, in LC-ωPBE, which has no exact exchange at short range and 100% at long range, on PBE."], "in_general": "CAM-B3LYP (Yanai et al., 2004) and LC-ωPBE (Vydrov and Scuseria, 2006) lack a crystal's screening. Spin–orbit coupling and zero-point motion are left out. Allowing for those, in our tests CAM-B3LYP's gaps were 1 to 3 eV too wide in semiconductors and main-group oxides, and LC-ωPBE's 4 to 5, reaching 5 and 7 with partly filled d shells. CAM-B3LYP was within about 1 eV in alkali halides and alkaline-earth fluorides. The DFT code gives the levels and the moments. Our own scripts find the band edges, taking levels between the k-mesh's points from a like hybrid of shorter range."}, "notes": ["The DFT code calculated the crystal as relaxed in r²SCAN, with no atom moved, in LC-ωPBE, which has no exact exchange at short range and 100% at long range, on PBE."], "values": {"band_gap_by_LC-ωPBE_in_eV": 8.06}, "structure": {"cell": {"a": 4.068, "c": 25.936}, "sites": [["Sr", "2a", 0, 0, 0], ["Sr", "4e", 0, 0, 0.1445], ["Cu", "4d", 0, 0.5, 0.25], ["Sc", "4e", 0, 0, 0.4237], ["O", "2b", 0, 0, 0.5], ["O", "8g", 0, 0.5, 0.0864], ["S", "4e", 0, 0, 0.3009]], "relaxed_in": "r²SCAN", "starting_structure": "a measured one from the Crystallography Open Database"}, "notes_on_the_results": {"notes": ["Band gap (LC-ωPBE): 8.06 eV, direct, at Γ. r²SCAN's own gap is 2.26 eV, and direct."]}, "run_times": {"this_calculation": ["LC-ωPBE single point (14 atoms, 49 k-points): 54 s on 16 vCPUs (AMD EPYC).", "The DFT code, double-range-separated hybrid single point with band energies (14 atoms, 49 k-points, bands at 1 k-point): 29 s on 16 vCPUs (AMD EPYC).", "Together these used 22 vCPU-minutes."]}}